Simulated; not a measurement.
{"formula": "BaSrTi2O6", "space_group": "I4mm", "property": "core-level shift in X-ray photoemission", "of": {"line": "Sr 3d", "reference": "strontium, in space group 225"}, "method": {"name": "r²SCAN without spin–orbit coupling, with a core electron taken out of one atom in a supercell of 80 atoms, and the valence electrons relaxed (ΔSCF). Our own script subtracts the reference crystal's result", "program": "VASP 6.6.1, with our DFT code and pydefect 0.10.1 for a charged supercell's images", "known_error": "In our tests on 16 lines of oxides with a gap, 11 shifts were 0.4 to 1.5 eV above the measured ones, by 1.1 on average, and the others, which were Ti's and those of the narrow-gap Bi₂O₂Se, were up to 0.8 below them."}, "notes": ["The hole leaves the supercell charged. The screening part includes a correction of +0.38 eV for its periodic images, with the electrons' permittivity of 5.2 to 5.7 that our DFT code gives in r²SCAN.", "Counted from the valence band's top, as the known error's measurements of such crystals are too, a shift tells as much of that top as of the atom's charge. Counted from the Fermi level, as most spectra are, the line would lie higher by up to that top's real distance from the conduction band. The top is r²SCAN's, whose error differs between kinds of state, so a small shift between two crystals with unlike tops may be the functional's.", "A positive shift is a higher binding energy than the reference's. The initial-state part is from the level's depth in the ground state, and the screening part is positive where the hole is screened less well than in the reference. Satellites, vibrations and surfaces are left out.", "The level's depth is from the crystal's own cell, and the screening part from two runs of the supercell with the same settings, with the hole and without. There the hole's atom is a species of its own, and the others may have softer PAW files.", "The reference was calculated at its measured structure.", "The remaining notes are on the crystal's structure and ground state.", "The gap in r²SCAN is typically 20 to 30% too narrow, by our tests."], "values": {"binding_energy_from_the_valence_band_top_eV": 131.7, "binding_energy_shift_eV": -2.5, "initial_state_part_eV": -4.04, "screening_part_eV": 1.54, "counted_from": "the valence band's top", "reference_counted_from": "the Fermi level"}, "structure": {"cell": {"a": 5.574, "c": 8.021}, "sites": [["Ba", "2a", 0, 0, 0], ["Sr", "2a", 0, 0, 0.4944], ["Ti", "4b", 0, 0.5, 0.2428], ["O", "4b", 0, 0.5, 0.0125], ["O", "8c", 0.2489, 0.2489, 0.2593]], "relaxed_in": "r²SCAN", "starting_structure": "an ordered model of a disordered alloy, made by putting other elements into a structure from the Materials Project or the Crystallography Open Database and relaxing it with the learned potential PET-OMat"}, "ground_state": {"method": "r²SCAN", "program": "our DFT code", "energy_above_hull_meV_per_atom": 10, "magnetic_order": "none"}, "run_times": {"this_property": ["Our DFT code, r²SCAN DFPT permittivity and Born charges with their ground state (10 atoms, 144 k-points, further k-points of its own for the field's response): 14 s on 16 vCPUs (AMD EPYC).", "pydefect, image-charge correction: 2 s on 4 vCPUs (AMD EPYC).", "Its runs, timed or not, include those on its reference."]}}